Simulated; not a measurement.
{"formula": "BaO", "space_group": "Fm-3m", "property": "relaxed structure and ground state", "method": {"name": "PBE", "program": "dft", "in_general": "The crystal is relaxed with density functional theory in a plane-wave PAW code, using PBE, a GGA functional, with spin. DFT starts from a learned potential's guess (PET-MAD or PET-OMat) where that lies near the starting structure, and from the starting structure too where the guess goes far. A few collinear magnetic orders are tried wherever a moment survives, and the relaxation keeps the starting symmetry unless such an order lowers it. All this is at 0 K, for perfectly ordered crystals, without zero-point energy, spin–orbit coupling, a Hubbard U or long-range dispersion forces."}, "structure": {"cell": {"a": 5.574}, "sites": [["Ba", "4a", 0, 0, 0], ["O", "4b", 0.5, 0.5, 0.5]], "relaxed_in": "PBE", "starting_structure": "a measured one from the Crystallography Open Database", "before_relaxation": {"space_group": "Fm-3m", "cell": {"a": 5.523}, "sites": [["Ba", "4a", 0, 0, 0], ["O", "4b", 0.5, 0.5, 0.5]]}}, "values": {"volume_Å3_per_atom": 21.65, "density_g_per_cm3": 5.88, "formation_energy_eV_per_atom": -2.518, "band_gap_eV": 2.1, "least_direct_gap_eV": 2.1, "magnetic_order": "none"}, "measured": ["Measured at an unlisted temperature: a = 5.523 Å (Wyckoff, Crystal Structures, volume 1, 1963; COD 9008599). That cell is probably in the old kX units, and so may be 0.2% too short. The relaxed volume is 2.8% larger."], "notes_on_the_results": {"notes": ["Relaxed BaO: space group Fm-3m, 2 atoms in the primitive cell, 21.65 Å³ per atom, 5.88 g/cm³", "Neighbours: Ba has 6 O at 2.79 Å [BaO₆ octahedron]. O has 6 Ba at 2.79 Å. The shortest Ba–Ba distance is 3.94 Å.", "Formation energy: −2.518 eV per atom, from bcc Ba (space group Im-3m) and O₂ molecules.", "Magnetism: no moments survive from a start with parallel spins.", "Band gap (PBE): 2.10 eV, direct, at X."]}, "run_times": {"this_calculation": ["The learned potential PET-MAD, first guess at the structure, which DFT may not use (2 atoms): 9 s on 4 vCPUs (AMD EPYC).", "PBE single point, 2 runs (2 atoms): 1 s (6×6×6 k-mesh, spin-polarised) and 1 s (1,024 k-points) on 4 vCPUs (Intel Xeon).", "PBE relaxation (2 atoms, 6×6×6 k-mesh, 5 steps): 2 s on 4 vCPUs (Intel Xeon).", "PBE single point with band energies, 3 runs (2 atoms, 6×6×6 k-mesh): from 1 s (bands at 68 k-points) to 1 s (bands at 6 k-points) on 4 vCPUs (Intel Xeon), summing to 3 s.", "Together these used 64 vCPU-seconds."]}}